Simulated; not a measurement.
{"formula": "HgCd(SCN)4", "space_group": "I-4", "property": "lattice thermal conductivity", "of": {"temperature_K": 300}, "method": {"name": "the phonons' Boltzmann equation with three-phonon, four-phonon and isotope scattering, and wave-like tunnelling between branches, on forces from r²SCAN", "program": "The DFT code, phono3py 4.13 and FourPhonon 1.3, with our own scripts for the force constants", "known_error": "In our tests near 300 K, some in PBEsol, crystals that were too anharmonic for this method or had imaginary modes came out at 0.3 to 4 times the measured value."}, "notes": ["The crystal is taken as perfectly ordered, and any mixing of its elements on one kind of site, as in a solid solution, would usually lower the conductivity, and greatly if their masses differ widely.", "Wavevectors q are in the reciprocal axes of the conventional cell. After ≡ comes the shortest equivalent one.", "The values leave out spin–orbit coupling.", "The remaining notes are on the crystal's structure and ground state.", "The gap in r²SCAN is typically 20 to 30% too narrow, by our tests."], "caution": "Some of these results are doubtful; see the notes after them.", "structure": {"cell": {"a": 11.626, "c": 4.241}, "sites": [["Hg", "2a", 0, 0, 0], ["Cd", "2c", 0, 0.5, 0.25], ["C", "8g", 0.0826, 0.2635, 0.8651], ["N", "8g", 0.0509, 0.3489, 0.98], ["S", "8g", 0.1292, 0.1457, 0.6967]], "relaxed_in": "r²SCAN", "starting_structure": "a calculated one from the Materials Project"}, "values": {"conductivity_W_per_m_K": null}, "ground_state": {"method": "r²SCAN", "program": "dft", "energy_above_hull_meV_per_atom": 306, "magnetic_order": "none"}, "notes_on_the_results": {"notes": ["The conductivity isn't settled, since the calculation gives its phonons a mean width of 45.4% of their frequencies, counting none as over 100%, which is too wide for the method, whose limit is 8%. That width may be the method's error, since the crystal has stiff bonds, with phonons up to 2204 cm⁻¹, and where such bonds swing, as in a molecular ion, this method can overstate four-phonon scattering. Without four-phonon scattering, whose calculated rates are unsure once they are so high, the mean width would be 6.8%. The fitted force constants give no imaginary phonon.", "The solution itself came to 0.79 W/(m K), as a mean over directions. That and the figures below may be far off, and count as no values. In our tests, crystals that were too anharmonic mostly came out at 0.4 to 0.9 times their measured conductivities, but CuI at 4 times. The force constants were fitted to the forces in 100 randomly displaced supercells, with Born charges found by perturbation theory with r²SCAN.", "By direction, the solution came to 0.96 W/(m K) in the plane of a and b, and 0.44 along c.", "The heat capacity is 1.53 MJ/(m³ K). In displacements as large as classical thermal motion's, the cubic forces are 17% of the harmonic ones. The strongest bonds set that figure, which says little of a loosely held atom. Over all the modes, most of which carry little heat, the phonons' widths are on average 45.4% of their frequencies, and would be 6.8% without four-phonon scattering. Four-phonon collisions make 75% of the scattering of those that carry the heat.", "Half of the heat is carried by phonons below 23 cm⁻¹, and nine tenths below 51, in a spectrum that reaches 2204 and whose widest gap runs from 817 to 2168. Half is carried by free paths of over 1.5 nm, in modes that hold 0.90% of the heat capacity. Half is carried by phonons that are faster than 1.2 km/s, and half by those that live longer than 1.4 ps. These medians follow whichever modes still carry the heat, so more scattering can raise them. Those figures are of the mean over directions. In the worst one, half of the heat is carried by modes that hold 1.4% of the heat capacity, and the carriers' velocities have a median component that way of 0.74 km/s, and their lifetimes a median of 1.0 ps. In the best, those are 0.33%, 1.2 km/s and 1.7 ps.", "By frequency, in steps of 10 cm⁻¹ from zero, the shares of the heat are 14, 26, 20, 20, 9, 4, 1 and 1%, with 5% above 80. By branch, counted from the lowest at each wavevector, the first 6 carry 22, 19, 27, 14, 8 and 4%, and the other 36 together 7%.", "These are the 8 modes with the largest shares of the heat on this mesh of 550 wavevectors, each with its number of equivalent wavevectors, its frequency, speed and lifetime, and their joint share: branch 3 at q = (1/5, 0, 0), ×4, 16 cm⁻¹, 2.5 km/s, 5.5 ps, 7.8%; branch 1 at q = (1/5, 0, 0), ×4, 7 cm⁻¹, 1.4 km/s, 17 ps, 7.8%; branch 2 at q = (1/5, 1/5, 0), ×4, 13 cm⁻¹, 1.5 km/s, 7.1 ps, 3.2%; branch 3 at q = (1/5, 0, 1/11), ×8, 20 cm⁻¹, 1.9 km/s, 1.9 ps, 3.2%; branch 2 at q = (1/5, 0, 0), ×4, 9 cm⁻¹, 1.2 km/s, 9.2 ps, 2.9%; branch 1 at q = (1/5, 0, 1/11), ×8, 9 cm⁻¹, 1.1 km/s, 5.3 ps, 2.9%; branch 3 at q = (1/5, 1/5, 0), ×4, 20 cm⁻¹, 2.1 km/s, 3.0 ps, 2.8%; branch 1 at q = (1/5, 1/5, 0), ×4, 11 cm⁻¹, 1.3 km/s, 6.2 ps, 2.2%. The modes nearest Γ also stand for the longer waves that the mesh misses, so their shares, and those of the lowest frequencies, depend on the mesh. The four-phonon rates are sampled at random, so the lifetime and share of a mode that is scattered mostly that way can be far off.", "It would be 42% higher without four-phonon scattering, the same with one isotope of each element, and the same by relaxation times. Tunnelling between modes gives 90% of it, or 0.71 W/(m K), which is left out of the shares of the heat above. In grains of 100 nm, whose walls scatter every phonon, it is 0.79 W/(m K), or 100% as much. That includes 0.71 W/(m K) of tunnelling, which was calculated again with the walls' scattering added to the modes' widths. Of the heat in those grains, tunnelling aside, half is carried below 24 cm⁻¹ and nine tenths below 52, and the lowest three branches carry 66%. With tunnelling, the conductivity within such a grain is 0.96 W/(m K) along a, 0.96 along b and 0.44 along c. Tunnelling isn't calculated again for the mean values without four-phonon scattering and with one isotope of each element, but is held at 0.71 W/(m K).", "By the fitted force constants, the lowest optical mode at Γ is 27 cm⁻¹, moving the atoms mostly along c, with 53% of its kinetic energy on Hg and 27% on Cd; and the lowest mode of the waves that double the cell, at the zone-boundary point q = (0, 0, 1) ≡ (1, 0, 0), is 19 cm⁻¹, moving the atoms mostly along c, with 87% of its kinetic energy on Hg and 11% on S. Under 40 cm⁻¹ the fit can be off by tens of cm⁻¹, and can hide a weak instability. A mode can be low because its atoms are heavy, so these shares needn't show which atom is held most loosely.", "At 300 K its phonons are strongly damped. Heat then also shifts their frequencies, which is left out, and can change the value by a third or more. The widths and the four-phonon share may be too high, and the conductivity too low, since the crystal has stiff bonds, with phonons up to 2204 cm⁻¹, and where such bonds swing, as in a molecular ion, this method can overstate four-phonon scattering.", "A separate calculation of its harmonic spectrum, by frozen waves, found no imaginary mode at its own wavevectors."]}, "run_times": {"this_property": ["Drawing of randomly displaced supercells: 2 s on 4 vCPUs (Intel Xeon).", "r²SCAN single point, 90 runs: from 5 s (56 atoms, 4 k-points) to 18 s (70 atoms, 2×2×2 k-mesh) on 16 vCPUs, summing to 13 min.", "r²SCAN single point, 14 runs: from 13 s to 21 s (both of those: 70 atoms, 2 k-points) on 4 vCPUs, summing to 4.2 min.", "r²SCAN DFPT permittivity and Born charges with their ground state (14 atoms, 81 k-points, further k-points of its own for the field's response): 10 s on 16 vCPUs (AMD EPYC).", "phono3py and FourPhonon, phonon Boltzmann transport with three-phonon scattering and randomly sampled four-phonon processes, after a fit of force constants to given forces (14 atoms, 550 three-phonon q-points): 5.0 min on 16 vCPUs (Intel Xeon).", "Together these used 5.2 vCPU-hours."]}}